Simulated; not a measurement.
{"formula": "K2UTaO6", "space_group": "Fm-3m", "property": "Bader charges", "method": {"name": "r²SCAN+U (U = 1 eV on uranium), with Bader's analysis of the density", "program": "our DFT code", "known_error": "In our tests on over 100 crystals, our DFT code's and VASP's mean charges of an element differed by 0.01 e in the median, and by about 0.3 e at most, in perchlorates, where our DFT code's match a calculation with all the electrons."}, "notes": ["A Bader charge is not an oxidation state: in a salt it's usually smaller, and in an alloy it also counts how the atoms share the space.", "Our own script averages the atoms' charges, and gives any maximum of the density on a bond between two like atoms of a non-metal or metalloid to those atoms.", "The values leave out spin–orbit coupling.", "The remaining notes are on the crystal's structure and ground state.", "The ground state's moments on uranium are the spins alone, without the orbital moments that spin–orbit coupling brings. The real moments on uranium, and their order, may be quite different, or they may vanish.", "In our tests on UO₂, CeO₂ and CeF₃, the gap in r²SCAN+U was about 1 to 3 eV too narrow (against the measured gaps in Chen and Kaltsoyannis, J. Phys. Chem. C 126, 11426, 2022; Lukens et al., Chemical Science, 2023; and Itoh et al., Journal of Luminescence, 2009).", "With spin–orbit coupling a gap in r²SCAN+U is usually too narrow, so it needn't be nearer the real one than the gap without.", "r²SCAN+U can choose the wrong magnetic order, or give one to a crystal that really has none."], "values": {"mean_charges_e": {"K": 0.84, "U": 2.86, "Ta": 3.04, "O": -1.26}, "mean_basin_volumes_Å3": {"K": 17.0, "U": 15.2, "Ta": 9.0, "O": 14.2}}, "structure": {"cell": {"a": 8.303}, "sites": [["K", "8c", 0.25, 0.25, 0.25], ["U", "4a", 0, 0, 0], ["Ta", "4b", 0.5, 0.5, 0.5], ["O", "24e", 0.2599, 0, 0]], "relaxed_in": "r²SCAN+U (U = 1 eV on uranium)", "starting_structure": "a calculated one from the Alexandria database"}, "ground_state": {"method": "r²SCAN+U", "program": "our DFT code", "energy_above_hull_meV_per_atom": 10, "magnetic_order": "antiferromagnetic"}, "run_times": {"this_property": ["Our DFT code, r²SCAN+U single point with Bader charges (20 atoms, 256 k-points, spin-polarised): 15 s on 16 vCPUs (AMD EPYC)."]}}